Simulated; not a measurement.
{"film": "NiAl", "face": "NiAl(110)", "precursor": "Ni(PF3)4", "co_reactants": ["Al(CH3CH(CH2)CH3)3"], "abbreviations": {"CH3CH(CH2)CH3": "isobutyl, C4H9"}, "about": "A calculated cycle of thermal atomic layer deposition (ALD), in growth on one face of the film itself, so it says nothing of nucleation on another material. Its values are calculated, and use a measurement only where they say so. The precursor and the process may never have been tried, and volatility wasn't calculated. * marks an adsorbed species, (g) a gas and (s) a solid. Formulas show which atoms are joined, and no multiple bonds.", "caveat": "In rev-vdW-DF2's tests of this slab with Cl, CO and an adatom, a finer k-mesh than the energies' moved an energy of adsorption by up to 0.02 eV (1.2%), a wider cell (where the site was the same) by 0.01 eV (1.1%), and more held layers by 0.04 eV (2.9%), where the percentages are of those energies' mean size.", "series": ["Thermal ALD on NiAl(110) with Al(CH3CH(CH2)CH3)3, in which the metal's precursor changes", "Thermal ALD on NiAl(110) from Ni(PF3)4, in which the co-reactant changes", "Thermal ALD from Ni(PF3)4 and Al(CH3CH(CH2)CH3)3, in which the film or its face changes"], "conditions": "Ni(PF3)4 at 10 Pa for 2 s, then Al(CH3CH(CH2)CH3)3 at 100 Pa for 10 s, each followed by 5 s in vacuum.", "method": {"slab": "The slab was cut from the crystal at rev-vdW-DF2's lattice (a = 2.881 Å), and is 6.2 Å thick, with its lowest 50% of atoms held and Al and Ni outermost. In rev-vdW-DF2 it had the lowest surface energy of 8 endings of 5 low-index faces that aren't polar, each in its smallest cell, at chemical potentials midway between those of the film's equilibria with its two neighbouring solids.", "dft": "Plane-wave PAW DFT in our DFT code. Each adsorbed fragment and each step was calculated alone on a slab about 11 to 14 Å wide. Learned potentials proposed poses and paths, and rev-vdW-DF2 gave the structures and the adsorbates' harmonic vibrations. r²SCAN+rVV10, optB88-vdW and RPBE are single points on those. optB88-vdW is close kin to rev-vdW-DF2, so their agreement shows little. RPBE has no dispersion, and can leave a molecule unbound on those structures, which acts as a false barrier to its landing, so its kinetics means little for bulky precursors.", "network": "The steps were listed by rule: the loss of each ligand, the scissions of small fragments, chosen transfers of H and of ligands, and the ways to volatile products. A step outside that list may be faster. A metal complex or silane that any of our cycles doses is taken only in the pose in which it lands, even where a step makes it on the face. Some have a form that is lower by 0.2 to about 2 eV, so such a step can be far too slow. A larger ligand breaks down only by the one or two routes that a rough search with the learned potential PET-MAD found easiest, and takes H in one order. That choice matters: for one Ru precursor, adding other cycles' carbon fragments cut the growth 7 to 600 times, and the precursor's own deposition thousands of times. The co-reactant by itself runs on all this cycle's steps, which depend on the precursor's ligands, so its own deposit, and whether growth counts as self-limited, can differ greatly between cycles on one face.", "rates": "Harmonic transition-state theory, on the adsorbates' own modes less a saddle's lowest, with those under 50 cm⁻¹ raised to that, and ideal gases with their full entropy. There's no tunnelling, and equivalent paths count once. Diffusion and a molecule's landing in its adsorbed state are assumed to have no barrier. An atom joins or leaves a solid, with no barrier, as a bare adatom. On a flat face a lone one usually lies well above the solid, so the last ligand may leave more easily at a real step or island. A metal atom can also do so with one of the face's O, as at a kink, and in a further run with one halogen. Either can give etching, which may or may not be real. Where DFT's layers of a compound film's own elements, or of Al or Zn, gather into islands, atoms also pass straight between those and the solids, which can speed etching as well as growth, though a step's values are a lone adatom's. Other atoms first have to leave theirs.", "simulation": "Our own mean-field rate equations, with 15 sites a nm² and nothing fitted to measurements, ran from the clean face for up to 100 cycles. Residues can go on building up for thousands, so even a growth that isn't marked as still changing may later fall, or stop. By-products never return, one with a metal, Si or B but no C or H leaves no faster than its vapour pressure in that functional allows (where it isn't also a reactant, and the calculated solids and 100 Pa of O2 can make it up; RPBE's is often many powers of ten above the others', and can give false etching), and the face keeps its structure. In a cycle, residues stay on top and block the face, and a solid that their chemical potentials favour is only noted. The precursor was also run by itself, on the steps that all its cycles on this face share, and once more with its metal's carbides, nitrides, oxides and phosphides free to grow and one atomic layer of the film within reach. Any carbon of its own can also become graphite, with no barrier, in a third such run, and in no other. In those three its own O, and its N except on a nitride, are crowded as its other fragments are. No other solid has a surface of its own, so the model can miss the growth of an oxide that ends a real window. The cycles ended sooner only where they repeated exactly, or were very slow to integrate. Any others are marked as still changing if their deposit varied by over 5% plus 0.005 atoms a nm² in the last 30, unless they swing. A swing's mean can depend on the time steps. The metal and each calculated compound of the film's two elements can grow, with no barrier to nucleation or to mixing, though a bare metal atom reaches a compound only through its pure solid, and one atomic layer of the earlier film can react in each cycle, or in the whole of a reactant's run by itself. Many windows rest on that depth. Bare foreign adatoms that are under 1e-20 a site name no solid, unless the face also holds islands of them, or bare carbon chains.", "crowding": "A fragment's binding weakens as in DFT's layers of it, or of one with the same two or more atoms other than H, and steeply beyond the densest, which a small cell can make too sharp for a large ligand. Any other, and NH3, is raised by the layer's spreading pressure times its van der Waals footprint, and if it's volatile by at most its binding. Any attraction in DFT's layers is left out, unless single atoms gather into islands. A gas with a calculated vapour pressure counts as volatile above 1e-4 Pa, a sharp switch that can itself start or stop the growth. Only this cycle's own layers lend their curves, so another cycle on this face may crowd the same fragment differently. A molecule that may lie on top of the layer takes almost no room, so one that evaporates slowly can pile up past a layer. A metal complex's saddle is raised as its reactants are, and any other by the mean of its two sides. There are no hydrogen bonds between unlike species, so NH3 and H2O are hindered too much. In 5678 of our rev-vdW-DF2 calculations of a fragment or a saddle in a layer of another, made after this rule was chosen, the mean rise was 0.52 eV, and 0.80 eV by this rule, whose mean error was 0.50 eV (77% of the rises' mean size). 40% of those layers were of O, CO, Cl or F, and 75% on pure metals. A full layer can jam, since a step's products need their whole size in it, which can give a false lack of growth. Growth can be very sensitive to those sizes: making one residue 7% smaller cut one cycle's a hundredfold, and giving fragments that differ only in H their own sizes, in place of one, moved some onsets by over 200 K, in several functionals alike. The model also assumes that H crowds only H, that bare metal atoms crowd only each other, that a co-reactant's own O, N, halogen, Si, B, Al or Zn species crowd only each other (but for O beside a halide or oxide precursor), and that all the rest crowd each other. In DFT's layers those groups do crowd each other. The assumption stands in for a real layer's defects and for reactions on top of it, so the groups' amounts can add up to more than a real face holds. One further run has a single group. Where a layer was calculated in two cells, and its lone fragment binds more strongly in the wider one than in the narrower, that gain is left out, as is any smaller repulsion."}, "checks_against_measurements": ["This model missed our pass mark against published processes (70% of each outcome right, and temperatures within 50 K, better than guessing their median and 75% in order). So did an earlier version, whose cases guided its changes. It ran at its own doses, on flat faces, and is fitted to no case, but wasn't built blind to any. Growth counted, self-limited or not, at any temperature that the paper tried, unless one foreign solid stayed favoured. The figures are rev-vdW-DF2's. Its new cases are too few for a pass. Of 6 processes that grew the metal, it grew it in 3, but all of those are just old cases with one more dose. In 6 that grew an oxide or a nitride, it grew no metal, but nothing else either. For 7 precursors, its temperatures of decomposition were a mean 219 K from the published ones (42% of the absolute temperature; +162 K with its sign), or 120 K (23%; +40 K) if their carbon can become graphite, against 85 K for guessing their median. Many of the published ones are only upper bounds, and one is disputed. On the old cases, which are no test of the changes, it grew the metal in 19 of the 24 that did (RPBE in 4, and rev-vdW-DF2 in 2 if every adsorbate crowds every other), and wrongly in 3 of the 11 that didn't. It was off by 78 K (16%; +58 K) in 18 lowest reported temperatures of growth, against 47 K for guessing, and by 267 K (50%; +255 K) in 8 of decomposition, or 126 K (24%; +37 K) with graphite, against 86 K. Temperatures outside 50 to 650 °C count as those ends, and without graphite 9 of the 15 precursors didn't decompose below 650 °C. Most of the processes that grew the metal burn the ligands of Ru, Rh or Ir, and none confirms the model's growth from a chloride, or of a silicide or an aluminide.", "Against the tabulated enthalpies of 26 whole reactions of 12 precursors (halides, carbonyls and RuO₄), for each molecule of precursor, the mean absolute error was 1.57 eV (47% of the mean size) in rev-vdW-DF2, 1.59 (47%) in r²SCAN+rVV10, 1.94 (57%) in optB88-vdW and 1.76 (52%) in RPBE. Every one was too far uphill in every method, so the methods' spread doesn't show this error. VASP repeated three of them in all but RPBE, and was a further 0.05 to 0.36 eV uphill (2% to 13% of the error). In rev-vdW-DF2, 93 differences between them of over 0.3 eV (5.1 on average) were 15% off, and 95% had the right sign. So rev-vdW-DF2 missed our pass mark (0.5 eV and 15%). For 3 that burn two precursors' ligands, the mean absolute error was 5.53 eV (8.9% of the mean size) in rev-vdW-DF2, 4.46 (7.1%) in r²SCAN+rVV10, 5.67 (9.1%) in optB88-vdW and 4.88 (7.8%) in RPBE. So rev-vdW-DF2 missed our pass mark (the same).", "Against 15 barriers of small molecules on Ru, Rh, Ir and NiAl, derived from measurements (three are those of functionals that match molecular beams, one of them RPBE), the mean absolute error was 0.41 eV (46% of the mean size) in rev-vdW-DF2, 0.50 (55%) in r²SCAN+rVV10, 0.35 (39%) in optB88-vdW and 0.16 (18%) in RPBE. On average rev-vdW-DF2 put the 7 from the gas 0.56 eV (77%) too low, the 5 splittings on the surface 0.29 eV (31%) too low and the 3 recombinations 0.28 eV (22%) too high. In rev-vdW-DF2, 29 differences between them of over 0.2 eV (0.87 on average) were 58% off, and 86% had the right sign. So rev-vdW-DF2 missed our pass mark (0.2 eV and 25%, with differences under 50% off and 85% right in sign). RPBE met it. Trends between faces are barely tested. No measured case had a halogen, a precursor or a large ligand, or was on Mo or a silicide.", "Against 9 binding energies of H, O and small molecules on Ru, Rh and Ir, derived from measurements, the mean absolute error was 0.33 eV (29% of the mean size) in rev-vdW-DF2, 0.49 (43%) in r²SCAN+rVV10, 0.33 (29%) in optB88-vdW and 0.29 (25%) in RPBE. In rev-vdW-DF2, all of them were too strong. RPBE's error is mostly that of NH₃ and two alkanes, which it binds too weakly or not at all. In rev-vdW-DF2, 7 differences between them of over 0.2 eV (0.61 on average) were 25% off, and 100% had the right sign. So rev-vdW-DF2 missed our pass mark (0.2 eV and 25%, with differences under 50% off and 85% right in sign). Trends between faces are barely tested. No measured case had a halogen, a precursor or a large ligand, or was on Mo or a compound."], "this_network": {"fragments": 62, "steps": {"with a saddle": 71, "with no saddle on their lowest proposed path": 4, "dropped, since a fragment of theirs falls apart by itself": 1}, "layers": 13}, "how_steps_are_given": "Each functional's list is the reaction energy and the barrier (electronic, in eV), and log10 of the rate constant per second at 200, 300 and 400 °C. All are for the bare face, and count from reactants that lie apart, so crowding changes them. A rate is the constant times each reactant's coverage, and a landing's is for one site at its dose's pressure. The bonds and the prefactor are rev-vdW-DF2's, and the prefactor goes with the electronic barrier at 300 °C. The lists of fastest steps rank only scissions, chosen transfers and desorption, and not additions or most other reverse steps, which may be faster.", "cycle": {"simulation": "rev-vdW-DF2's at 400 °C", "outcome": "the cycles deposit an excess of the co-reactant's metal, with solid C favoured; the co-reactant by itself, from the clean face, goes on depositing its own metal", "route": "A closed route for one unit of film, which doesn't run at any useful rate. It's pieced together from the commonest steps in any of that simulation's cycles, with a preference for taking up a co-reactant and for ordinary by-products.", "net": {"reaction": "Al(CH3CH(CH2)CH3)3(g) + Ni(PF3)4(g) → NiAl(s) + 3 CH3C(CH2)CH3(g) + 4 PF3(g) + 3/2 H2(g)", "electronic energy, and free energy at 200, 300 and 400 °C with each gas at 1 bar, in eV": {"rev-vdW-DF2": [2.67, -2.77, -3.75, -4.74], "r²SCAN+rVV10": [3.65, -1.79, -2.78, -3.76], "optB88-vdW": [2.81, -2.63, -3.62, -4.6], "RPBE": [1.56, -3.88, -4.87, -5.85]}, "agreement": "The functionals agree on the sign at 300 °C, where they differ by up to 2.09 eV, or 56% of its mean size.", "by_other_methods": {"about": "Enthalpy at 298 K, partly from measurement. The gases and the solid's free atoms are in each method, in Gaussians, with rev-vdW-DF2's vibrations. The atoms condense by their elements' measured enthalpies of sublimation (CRC Handbook, 2000), and a compound forms from its elements in rev-vdW-DF2. It has no spin–orbit coupling, whose lowering of a heavy atom would put deposition further downhill. No rate or simulation uses it. Against the tabulated enthalpies of 12 reductions of gaseous halides and oxides by H₂, the mean absolute error was 0.46 eV (20% of the mean size) in ωB97M-V, 0.55 (23%) in ωB97M(2) and 0.35 (15%) in CCSD(T). So ωB97M-V missed our pass mark (0.5 eV and 15%). On the 26 reactions by which the slabs' methods were checked, the mean absolute error was 0.72 eV (21% of the mean size) in ωB97M-V, 0.85 (25%) in ωB97M(2) and 0.32 (9.4%) in CCSD(T). On the 3 that burn ligands, the mean absolute error was 1.68 eV (2.7% of the mean size) in ωB97M-V, 1.68 (2.7%) in ωB97M(2) and 0.32 (2.1%) in CCSD(T) (on the 1 that gave a value). No scored case had Rh or Ir. The double hybrid ωB97M(2) can break down on Ni and Co complexes: it gives 4.0 eV for Ni(CO)4 → Ni + 4 CO, over twice CCSD(T)'s 1.9. No scored case had Co.", "enthalpy_at_25_°C_eV": {"CCSD(T)": 2.45, "ωB97M-V": 1.79, "ωB97M(2)": 4.48}}}, "doses": [{"dose": "Ni(PF3)4", "sum": "Ni(PF3)4(g) + Al* → NiAl(s) + 4 PF3(g)", "steps": [{"step": "Ni(PF3)4(g) → Ni(PF3)4*", "rev-vdW-DF2": [-0.45, 0.0, 3.6, 3.1, 2.7], "r²SCAN+rVV10": [-0.52, 0.0, 3.6, 3.6, 3.3], "optB88-vdW": [-0.63, 0.0, 3.6, 3.6, 3.5], "RPBE": [0.18, 0.18, -3.0, -2.4, -2.0]}, {"step": "Ni(PF3)4* → Ni(PF3)3* + PF3*", "rev-vdW-DF2": [-1.19, 1.29, 0.2, 2.5, 4.2], "r²SCAN+rVV10": [-1.48, 1.52, -2.3, 0.5, 2.5], "optB88-vdW": [-1.08, 1.2, 1.1, 3.3, 4.9], "RPBE": [-0.23, 1.47, -1.8, 1.0, 2.9], "bonds_at_the_saddle": "Ni–P 3.19 Å", "log10_prefactor": 13.9}, {"step": "Ni(PF3)3* → Ni(PF3)2* + PF3*", "rev-vdW-DF2": [-0.34, 0.22, 10.2, 10.6, 10.9], "r²SCAN+rVV10": [-0.39, 0.21, 10.2, 10.6, 10.9], "optB88-vdW": [-0.29, 0.2, 10.3, 10.7, 11.0], "RPBE": [-0.38, 0.23, 10.1, 10.5, 10.8], "bonds_at_the_saddle": "Ni–P 3.38 Å", "log10_prefactor": 12.5}, {"step": "Ni(PF3)2* → Ni(PF3)* + PF3*", "rev-vdW-DF2": [0.34, 0.54, 6.8, 7.8, 8.5], "r²SCAN+rVV10": [0.35, 0.54, 6.8, 7.8, 8.5], "optB88-vdW": [0.37, 0.54, 6.8, 7.8, 8.5], "RPBE": [0.26, 0.56, 6.5, 7.6, 8.3], "bonds_at_the_saddle": "Ni–P 2.59 Å", "log10_prefactor": 12.5}, {"step": "Ni(PF3)* → Ni* + PF3*", "rev-vdW-DF2": [0.37, 0.79, 3.9, 5.4, 6.4], "r²SCAN+rVV10": [0.33, 0.71, 4.8, 6.1, 7.0], "optB88-vdW": [0.4, 0.85, 3.3, 4.9, 5.9], "RPBE": [0.5, 1.04, 1.3, 3.2, 4.5], "bonds_at_the_saddle": "Ni–F 2.41 Å", "log10_prefactor": 12.3}, {"step": "PF3* → PF3(g)", "times": "4", "rev-vdW-DF2": [1.03, 1.03, 6.4, 8.1, 9.3], "r²SCAN+rVV10": [1.39, 1.39, 2.6, 5.0, 6.6], "optB88-vdW": [1.01, 1.01, 6.6, 8.3, 9.4], "RPBE": [0.5, 0.5, 12.1, 12.8, 13.1], "log10_prefactor": 17.2}, {"step": "Ni* → Ni(s)", "reaction_energy_eV": {"rev-vdW-DF2": -0.96, "r²SCAN+rVV10": -1.2, "optB88-vdW": -0.92, "RPBE": -0.87}}, {"step": "Ni(s) + Al* → NiAl(s)", "reaction_energy_eV": {"rev-vdW-DF2": -1.5, "r²SCAN+rVV10": -1.62, "optB88-vdW": -1.43, "RPBE": -1.6}}]}, {"dose": "Al(CH3CH(CH2)CH3)3", "sum": "Al(CH3CH(CH2)CH3)3(g) → Al* + 3 CH3C(CH2)CH3(g) + 3/2 H2(g)", "steps": [{"step": "Al(CH3CH(CH2)CH3)3(g) → Al(CH3CH(CH2)CH3)3*", "rev-vdW-DF2": [-1.25, 0.0, 4.8, 4.7, 4.7], "r²SCAN+rVV10": [-1.38, 0.0, 4.8, 4.7, 4.7], "optB88-vdW": [-1.36, 0.0, 4.8, 4.7, 4.7], "RPBE": [0.62, 0.62, -8.0, -6.7, -5.7]}, {"step": "Al(CH3CH(CH2)CH3)3* → Al(CH3CH(CH2)CH3)2* + CH3CH(CH2)CH3*", "rev-vdW-DF2": [-0.3, 0.08, 11.7, 11.8, 11.9], "r²SCAN+rVV10": [-0.39, 0.05, 12.0, 12.1, 12.1], "optB88-vdW": [-0.25, 0.13, 11.2, 11.4, 11.5], "RPBE": [-0.35, 0.24, 10.0, 10.4, 10.7], "bonds_at_the_saddle": "Al–C 2.82 Å", "log10_prefactor": 12.5}, {"step": "Al(CH3CH(CH2)CH3)2* → Al(CH3CH(CH2)CH3)* + CH3CH(CH2)CH3*", "rev-vdW-DF2": [0.37, 0.48, 6.7, 7.6, 8.2], "r²SCAN+rVV10": [0.24, 0.39, 7.7, 8.4, 8.9], "optB88-vdW": [0.46, 0.54, 6.1, 7.1, 7.8], "RPBE": [0.24, 0.57, 5.9, 6.9, 7.6], "bonds_at_the_saddle": "Al–C 3.13 Å", "log10_prefactor": 11.8}, {"step": "Al(CH3CH(CH2)CH3)* → Al* + CH3CH(CH2)CH3*", "rev-vdW-DF2": [1.25, 1.49, -3.2, -0.5, 1.3], "r²SCAN+rVV10": [1.39, 1.65, -4.9, -2.0, 0.1], "optB88-vdW": [1.27, 1.51, -3.4, -0.7, 1.2], "RPBE": [1.66, 1.9, -7.5, -4.1, -1.7], "bonds_at_the_saddle": "Al–C 3.27 Å", "log10_prefactor": 12.6}, {"step": "CH3CH(CH2)CH3* → CH3C(CH2)CH3* + H*", "times": "3", "rev-vdW-DF2": [-0.07, 0.66, 7.2, 8.3, 9.0], "r²SCAN+rVV10": [-0.09, 0.73, 6.5, 7.6, 8.5], "optB88-vdW": [-0.07, 0.66, 7.2, 8.2, 8.9], "RPBE": [-0.14, 0.74, 6.3, 7.5, 8.3], "bonds_at_the_saddle": "C–H 1.66 Å", "log10_prefactor": 14.0}, {"step": "CH3C(CH2)CH3* → CH3C(CH2)CH3(g)", "times": "3", "rev-vdW-DF2": [0.49, 0.49, 11.0, 11.7, 12.2], "r²SCAN+rVV10": [0.55, 0.55, 10.4, 11.2, 11.8], "optB88-vdW": [0.57, 0.57, 10.2, 11.1, 11.7], "RPBE": [-0.18, 0.0, 13.0, 13.1, 13.1], "log10_prefactor": 16.1}, {"step": "2 H* → H2*", "times": "3/2", "note": "Its top is the highest of several saddles.", "rev-vdW-DF2": [0.57, 0.78, 5.4, 6.9, 7.9], "r²SCAN+rVV10": [0.86, 0.87, 4.4, 6.1, 7.3], "optB88-vdW": [0.44, 0.78, 5.5, 7.0, 8.0], "RPBE": [0.36, 0.74, 5.8, 7.3, 8.3], "bonds_at_the_saddle": "H–H 1.26 Å", "log10_prefactor": 13.8}, {"step": "H2* → H2(g)", "times": "3/2", "rev-vdW-DF2": [0.04, 0.04, 11.8, 11.7, 11.6], "r²SCAN+rVV10": [0.04, 0.04, 11.8, 11.7, 11.6], "optB88-vdW": [0.05, 0.05, 11.6, 11.6, 11.5], "RPBE": [-0.01, 0.0, 12.3, 12.1, 11.9], "log10_prefactor": 12.0}]}]}, "competing_reactions": {"fastest_steps_of_each_reactant_and_ligand": {"Ni(PF3)4*": [{"step": "Ni(PF3)4* → Ni(PF3)4(g)", "rev-vdW-DF2": [0.45, 0.45, 12.9, 13.1, 13.1], "r²SCAN+rVV10": [0.52, 0.52, 12.1, 12.9, 13.1], "optB88-vdW": [0.63, 0.63, 10.9, 11.9, 12.6], "RPBE": [-0.18, 0.0, 13.0, 13.1, 13.1], "log10_prefactor": 17.0}, {"step": "Ni(PF3)4* → Ni(PF3)3* + PF3*", "values": "as above"}], "Al(CH3CH(CH2)CH3)3*": [{"step": "Al(CH3CH(CH2)CH3)3* → Al(CH3CH(CH2)CH3)2* + CH3CH(CH2)CH3*", "values": "as above"}, {"step": "Al(CH3CH(CH2)CH3)3* → Al(CH3CH(CH2)CH3)3(g)", "rev-vdW-DF2": [1.25, 1.25, 5.8, 8.0, 9.6], "r²SCAN+rVV10": [1.38, 1.38, 4.4, 6.9, 8.6], "optB88-vdW": [1.36, 1.36, 4.6, 7.0, 8.7], "RPBE": [-0.62, 0.0, 13.0, 13.1, 13.1], "log10_prefactor": 19.0}], "PF3*": [{"step": "PF3* → PF3(g)", "values": "as above"}, {"step": "PF3* → PF2* + F*", "rev-vdW-DF2": [-0.15, 0.68, 6.3, 7.6, 8.4], "r²SCAN+rVV10": [-0.08, 0.84, 4.6, 6.2, 7.2], "optB88-vdW": [-0.19, 0.62, 6.9, 8.1, 8.8], "RPBE": [-0.08, 0.8, 5.1, 6.5, 7.5], "bonds_at_the_saddle": "P–F 2.39 Å", "log10_prefactor": 13.5}], "CH3CH(CH2)CH3*": [{"step": "CH3CH(CH2)CH3* → CH3C(CH2)CH3* + H*", "values": "as above"}, {"step": "CH3CH(CH2)CH3* → CH3CH(CH)CH3* + H*", "rev-vdW-DF2": [0.29, 0.74, 6.2, 7.4, 8.2], "r²SCAN+rVV10": [0.16, 0.68, 6.9, 8.0, 8.7], "optB88-vdW": [0.38, 0.83, 5.2, 6.6, 7.5], "RPBE": [0.46, 0.9, 4.5, 6.0, 7.0], "bonds_at_the_saddle": "C–H 1.82 Å", "log10_prefactor": 13.9}]}, "the_precursor_alone": {"about": "One dose and purge of the precursor on the clean face at 400 °C, in rev-vdW-DF2's simulation.", "gases_given_off_less_taken_up_per_nm2": {}, "left_on_each_nm2": {}}, "by_thermodynamics": {"about": "Each reactant's most favourable overall reaction by itself or with the film, whatever its rate, among the calculated solids and this network's gases, by rev-vdW-DF2's free energy at 300 °C.", "Ni(PF3)4": {"reaction": "5 NiAl(s) + Ni(PF3)4(g) → 4 AlF3(s) + 3 Ni2P(s) + AlP(s)", "electronic energy, and free energy at 200, 300 and 400 °C with each gas at 1 bar, in eV": {"rev-vdW-DF2": [-18.67, -17.05, -16.72, -16.39], "r²SCAN+rVV10": [-20.41, -18.78, -18.45, -18.12], "optB88-vdW": [-20.08, -18.45, -18.12, -17.79], "RPBE": [-14.41, -12.79, -12.46, -12.13]}, "agreement": "The functionals agree on the sign at 300 °C, where they differ by up to 5.99 eV, or 36% of its mean size."}, "Al(CH3CH(CH2)CH3)3": {"reaction": "2 NiAl(s) + Al(CH3CH(CH2)CH3)3(g) → Ni2Al3(s) + 21/4 C(s) + 27/4 CH4(g)", "electronic energy, and free energy at 200, 300 and 400 °C with each gas at 1 bar, in eV": {"rev-vdW-DF2": [-3.13, -6.94, -7.64, -8.32], "r²SCAN+rVV10": [-3.15, -6.96, -7.66, -8.35], "optB88-vdW": [-3.13, -6.94, -7.64, -8.32], "RPBE": [-3.36, -7.17, -7.88, -8.56]}, "agreement": "The functionals agree on the sign at 300 °C, where they differ by up to 0.24 eV, or 3% of its mean size."}}, "decomposition_in_the_gas": {"method": "Single points in Gaussian bases in our DFT code, on PBE0-D3(BJ) structures, for the single steps that a search with the learned potential OrbMol-v2 found likeliest. Saddles have transition-state theory's rates, and bonds that break without one a ceiling, from rejoining at every collision. The rates are for 10 Pa of the vapour in 100 Pa of N2, and are forward ones alone, so less is lost where the products rejoin. Surfaces, chains and routes of several steps aren't counted, and can be far faster. Against 5 measured rates of silanes' and aluminium alkyls' eliminations at high pressure, the rates were off by a mean factor of 18.1 in ωB97M-V, 19.8 in PBE0-D3(BJ) and 86.0 in r²SCAN-D4. As free-energy barriers, in ωB97M-V, 8 differences between them of over 0.2 eV (0.68 on average) were 29% off, and 100% had the right sign. So ωB97M-V missed our pass mark (tenfold, with differences under 50% off and 85% right in sign). No transition metal's rate was checked, nor the slowing at low pressure. These rates aren't in the simulation.", "Ni(PF3)4": {"fastest_at_400_°C": "Ni(PF3)4 → Ni(PF3)3 + PF3", "log10 of a ceiling on the calculated channels' forward rate per second at 200, 300 and 400 °C": {"ωB97M-V": [4.4, 6.3, 6.7], "PBE0-D3(BJ)": [3.4, 6.0, 6.6], "r²SCAN-D4": [0.8, 4.1, 6.1], "ωB97M(2)": [-0.8, 2.8, 5.3], "CCSD(T)": [2.4, 5.4, 6.5]}}, "Al(CH3CH(CH2)CH3)3": {"fastest_at_400_°C": "Al(CH3CH(CH2)CH3)3 → AlH(CH3CH(CH2)CH3)2 + CH3C(CH2)CH3", "doubts": ["Some of these results are doubtful; see the notes after them."], "log10 of the calculated channels' forward rate per second at 200, 300 and 400 °C": {"ωB97M-V": [1.4, 3.6, 5.1], "PBE0-D3(BJ)": [2.2, 4.3, 5.7], "r²SCAN-D4": [3.6, 5.4, 6.4], "ωB97M(2)": [1.1, 3.3, 4.9], "CCSD(T)": [1.1, 3.3, 4.9]}, "notes_on_the_results": {"doubts": ["This molecule is one of the check's. At 140 °C and high pressure, ωB97M-V's rate for single molecules is 280 times too fast."]}}}}, "simulated_growth": {"about": "Simulated every 25 °C. Growth is the metal's atoms a nm² in the last cycle, and counts from 0.15. It's unlimited, as in chemical vapour deposition, if it's over 30 or if a dose of the precursor by itself still deposits over a quarter as much after 200 to 1,900 s of it, on the shared steps, which lack any traps or routes that this cycle's add. That deposit may then still be changing, by tenfold or more. What one reactant deposits otherwise is named at about that share, and etching is a net loss of the metal. Such rates assume an endless supply of gas. Self-limited growth needn't be saturated, since the cycle may clear the residues that stop a reactant by itself. A window is where growth is self-limited, the metal's share of the deposit is within 9 at.% of the film's, the precursor doesn't go on depositing with its residues, and no foreign solid is named. One is named only if it's favoured at the end of every dose (in unlimited growth, of the precursor's), among the elements and the incomplete set of compounds, nearly all binary, that were calculated. The face also has to hold over one atom a nm² of each of its foreign elements, even if only in whole ligands, so a solid may be favoured within a window too. Of several, the one that gains most for each of its atoms is named, though another may be more stable. All four functionals put every checked deposition from a halide, a carbonyl or RuO4 too far uphill, by about half of its enthalpy's mean size, so a lack of growth, or etching, may be false even where they agree.", "rev-vdW-DF2": {"outcomes": {"50 to 225 °C": "no growth of NiAl, with solid C favoured", "250 °C": "no growth of NiAl, with solid C favoured; the co-reactant by itself, from the clean face, goes on depositing its own metal", "275 to 650 °C": "the cycles deposit an excess of the co-reactant's metal, with solid C favoured; the co-reactant by itself, from the clean face, goes on depositing its own metal"}, "°C": [100, 150, 200, 250, 300, 350, 400], "Ni in a cycle": [0, 0, 0, 0, 0, 0, 0], "Al in a cycle": [0, 0, 0.014, 0.57, 8.9, 72, 280], "Ni from the precursor alone": [0, 0, 0, 0, 0, 0, 0], "atoms from Al(CH3CH(CH2)CH3)3 alone, in one dose after a long exposure of the clean face": [0, 0, 0.021, 0.57, 8.9, 72, 280], "still_changing_in_the_last_cycle": "200 °C", "at_250_°C_where_the_cycles_give_no_growth": {"left_on_each_nm2": {"Al*": 13, "C2*": 3.5, "Al(CH3CH(CH2)CH3)*": 3.2, "CHCC*": 0.99}}}, "r²SCAN+rVV10": {"outcomes": {"50 to 575 °C": "no growth of NiAl, with solid C favoured", "600 to 625 °C": "no growth of NiAl, with solid C favoured; the co-reactant by itself, from the clean face, goes on depositing its own metal", "650 °C": "the cycles deposit an excess of the co-reactant's metal, with solid C favoured; the co-reactant by itself, from the clean face, goes on depositing its own metal"}, "°C": [100, 150, 200, 250, 300, 350, 400], "Ni in a cycle": [0, 0, 0, 0, 0, 0, 0], "Al in a cycle": [0, 0, 0, 0.0059, 0, 0, 0], "Ni from the precursor alone": [0, 0, 0, 0, 0, 0, 0], "still_changing_in_the_last_cycle": "275 to 300 and 475 to 500 °C", "at_400_°C_where_the_cycles_give_no_growth": {"left_on_each_nm2": {"CHCC*": 3.8, "Al(CH3CH(CH2)CH3)*": 3.2, "Al*": 2.4, "C2*": 1.3}}}, "optB88-vdW": {"outcomes": {"50 to 225 °C": "no growth of NiAl, with solid C favoured", "250 °C": "no growth of NiAl, with solid C favoured; the co-reactant by itself, from the clean face, goes on depositing its own metal", "275 to 650 °C": "the cycles deposit an excess of the co-reactant's metal, with solid C favoured; the co-reactant by itself, from the clean face, goes on depositing its own metal"}, "°C": [100, 150, 200, 250, 300, 350, 400], "Ni in a cycle": [0, 0, 0, 0, 0, 0, 0], "Al in a cycle": [0, 0, 0, 0.39, 6.2, 63, 380], "Ni from the precursor alone": [0, 0, 0, 0, 0, 0, 0], "atoms from Al(CH3CH(CH2)CH3)3 alone, in one dose after a long exposure of the clean face": [0, 0, 0.017, 0.38, 6.2, 63, 380], "still_changing_in_the_last_cycle": "200 to 225 °C", "at_250_°C_where_the_cycles_give_no_growth": {"left_on_each_nm2": {"Al*": 13, "C2*": 4.2, "Al(CH3CH(CH2)CH3)*": 3.2}}}, "RPBE": {"outcomes": {"50 to 650 °C": "no growth of NiAl"}, "°C": [100, 150, 200, 250, 300, 350, 400], "Ni in a cycle": [0, 0, 0, 0, 0, 0, 0], "Al in a cycle": [0, 0, 0, 0, 0, 0, 0], "Ni from the precursor alone": [0, 0, 0, 0, 0, 0, 0], "at_400_°C_where_the_cycles_give_no_growth": {"left_on_each_nm2": {}, "most_limiting_step": "Al(CH3CH(CH2)CH3)3* → Al(CH3CH(CH2)CH3)2* + CH3CH(CH2)CH3*, in the dose and purge of Al(CH3CH(CH2)CH3)3. Its barrier on the bare face is 0.24 eV. Made ten times faster both ways, it raises the growth a few cycles later from 8e-08 to 5.5e-07, the most of 19 tried that pile up no residue. Over the last 20 of 200 more cycles the mean growth is 7.5e-07 with that haste, and 8e-08 without."}}, "rev-vdW-DF2, if every adsorbate crowds every other": {"50 to 225 °C": "no growth of NiAl, with solid C favoured", "250 to 425 °C": "no growth of NiAl", "450 to 650 °C": "no growth of NiAl, with solid C favoured"}}, "one_simulated_cycle": {"about": "Cycle 7 of rev-vdW-DF2's simulation at 400 °C, on each nm². Only the largest amounts are given.", "doses": [{"dose": "Ni(PF3)4", "gases_given_off_less_taken_up": {"CH3C(CH2)CH3(g)": 0.055, "H2(g)": 0.03}, "left_after_its_purge": {"Al*": 13, "C2*": 3.8, "Al(CH3CH(CH2)CH3)*": 2.9, "CHCC*": 0.59}, "change_in_solids": {"Al(s)": 0.056}}, {"dose": "Al(CH3CH(CH2)CH3)3", "gases_given_off_less_taken_up": {"CH3C(CH2)CH3(g)": 730, "H2(g)": 570, "Al(CH3CH(CH2)CH3)3(g)": -280, "CH3CCH(g)": 110, "C2H2(g)": 40, "CH3CH(CH3)CH3(g)": 0.05}, "left_after_its_purge": {"Al*": 13, "C2*": 3.8, "Al(CH3CH(CH2)CH3)*": 2.9, "CHCC*": 0.6}, "change_in_solids": {"Al(s)": 280}}]}, "simulated_window_up_to_400_°C": {"rev-vdW-DF2": "none", "r²SCAN+rVV10": "none", "optB88-vdW": "none", "RPBE": "none", "agreement": "No functional has one.", "rev-vdW-DF2, if every adsorbate crowds every other": "none"}}